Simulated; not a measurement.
{"formula": "MgFeF4", "space_group": "Cmmm", "property": "surface energy and band edges", "of": {"face": "(0 1 0)", "termination": "F, with MgFeF2 at 1.38 Å beneath it as cut"}, "method": {"name": "r²SCAN+U (U = 2.5 eV on Fe) on a slab", "program": "dft", "known_error": "Magnets with a gap are untested, and on ten faces of other crystals ionisation energies were on average 0.8 eV too low in r²SCAN and 0.4 eV off in HSE06, and up to 1.7 and 1.1 too low. No slab in those tests had a U."}, "notes": ["The slab was started in the crystal's magnetic order, and no other was tried at the face.", "The band edges are the crystal's own, and leave out the face's states in the gap.", "The moments are sizes, for each element's outermost atoms, however deep those lie. Each is within a sphere whose radius is about 0.4 of its atom's shortest bond, so a change in that bond at the face changes the value by that alone.", "The cut breaks 9.6 Mg–F (1.96 Å) bonds per nm², for the two new faces together.", "The slab is bare and stoichiometric. A learned potential (PET-OMat) chose its cut and starting positions, from which r²SCAN+U relaxed it, with its middle held. A reconstruction may have been missed.", "The remaining notes are on the crystal's structure and ground state.", "In our tests on five chlorides and bromides, the gap in r²SCAN with a U was up to 1.5 eV too narrow. We have tested no fluoride, whose gap may be several eV too narrow.", "r²SCAN+U can choose the wrong magnetic order, or give one to a crystal that really has none."], "caution": "Some of these results are doubtful; see the notes after them.", "structure": {"cell": {"a": 6.608, "b": 6.663, "c": 3.155}, "sites": [["Mg", "2a", 0, 0, 0], ["Fe", "2c", 0.5, 0, 0.5], ["F", "4h", 0.1928, 0, 0.5], ["F", "4i", 0, 0.2935, 0]], "relaxed_in": "r²SCAN+U (U = 2.5 eV on Fe)", "starting_structure": "a calculated one from the Open Quantum Materials Database", "slab": {"atoms": 72, "thickness_A": 20.0, "surface_cell": {"a": 3.15, "b": 13.22, "gamma": 90.0}}}, "values": {"surface_energy_J_per_m2": 0.73, "ionisation_energy_eV": 6.16, "electron_affinity_eV": 2.9, "gap_at_face_eV": 2.62, "filled_surface_states_above_valence_top_eV": 0.64, "tensile_surface_stress_averaged_over_directions_N_per_m": -0.1, "outer_atoms_move_out_from_slab_middle_A": {"F": -0.07}, "moment_within_spheres_of_topmost_atoms_μB": {"Fe": 3.38}, "their_moment_within_spheres_in_the_crystal_μB": {"Fe": 3.48}}, "ground_state": {"method": "r²SCAN+U", "program": "dft", "energy_above_hull_meV_per_atom": 13, "magnetic_order": "antiferromagnetic", "kind_of_order_is_decided_in_this_method": false}, "notes_on_the_results": {"notes": ["Those differ slightly, which adds to the error of any difference between the runs, and can by itself fail a check.", "A calculation of the band edges in HSE06 failed.", "In the slab's middle, the orbitals that have a U started from the crystal's own filling. Near its faces they went on from a thinner slab's, which had started from that too. The free atoms were slightly shaken. Some or all of the outer Fe ions ended in another filling than the crystal's. The outer ions' other fillings weren't searched, and one may lie lower.", "The remaining notes are on the crystal's structure and ground state.", "The magnetic order is undecided, since the lowest states are too close to rank with confidence.", "The gap depends on the order: in r²SCAN+U and on the same k-points, another state, with a net moment of 4.0 μB per formula unit, has a gap that is 0.19 eV narrower."]}, "run_times": {"this_property": ["The learned potential PET-OMat, first guess at the structure, which DFT may not use (12 atoms): 7 s on 4 vCPUs (Intel Xeon).", "The learned potential PET-OMat, screening and relaxations of candidate slabs, 3 runs (at most 96 atoms): from 60 s (1 face) to 3.7 min (13 faces) on 16 vCPUs (Intel Xeon), summing to 6.5 min.", "r²SCAN+U relaxation in a fixed cell, 6 runs (spin-polarised): from 27 s (12 atoms, 112 k-points, 5 steps) to 7.5 min (48 atoms, 12 k-points, cell with vacuum, 11 steps) on 16 vCPUs, summing to 20 min.", "r²SCAN+U single point, 3 runs (12 atoms, spin-polarised): from 7 s (105 k-points) to 8 s (112 k-points) on 4 vCPUs (AMD EPYC), summing to 22 s.", "r²SCAN+U single point, 6 runs (spin-polarised, cell with vacuum): from 19 s (48 atoms, 4 k-points) to 83 s (72 atoms, 14 k-points) on 16 vCPUs (AMD EPYC), summing to 5.0 min.", "r²SCAN+U single point with band energies, 2 runs (72 atoms, 14 k-points, bands at 29 k-points, spin-polarised, cell with vacuum): 3.6 to 4.2 min each on 16 vCPUs.", "r²SCAN+U single point with band energies, 2 runs (12 atoms, bands at 1 k-point, spin-polarised): 4 s (32 k-points) and 6 s (70 k-points) on 4 vCPUs (AMD EPYC).", "HSE06 single point with band energies (12 atoms, 32 k-points, bands at 2 k-points, spin-polarised): 18 s on 16 vCPUs (AMD EPYC).", "HSE06 single point, with its SCF unconverged, 6 runs (spin-polarised, cell with vacuum): from 61 s (24 atoms, 12 k-points) to 12 min (48 atoms, 4 k-points) on 16 vCPUs (AMD EPYC), summing to 37 min.", "r²SCAN+U single point, 3 runs (35 k-points, spin-polarised, cell with vacuum): from 68 s (24 atoms) to 3.3 min (36 atoms) on 16 vCPUs (AMD EPYC), summing to 7.7 min.", "r²SCAN+U single point (24 atoms, 12 k-points, spin-polarised, cell with vacuum): 73 s on 4 vCPUs (Intel Xeon).", "r²SCAN+U relaxation in a fixed cell, 2 runs (24 k-points, spin-polarised, cell with vacuum): 6.5 min (24 atoms, 8 steps) and 7.1 min (36 atoms, 5 steps) on 16 vCPUs (AMD EPYC).", "r²SCAN+U relaxation in a fixed cell (48 atoms, 12 k-points, spin-polarised, cell with vacuum, 11 steps): 40 min on 32 vCPUs (AMD EPYC).", "r²SCAN+U single point with band energies (36 atoms, 35 k-points, bands at 53 k-points, spin-polarised, cell with vacuum): 4.5 min on 16 vCPUs (AMD EPYC).", "r²SCAN+U relaxation in a fixed cell, with its SCF unconverged (48 atoms, 12 k-points, spin-polarised, cell with vacuum, 3 steps): 15 min on 16 vCPUs (AMD EPYC).", "Together these used 53 vCPU-hours.", "These runs were for 3 cuts of its faces together."]}}